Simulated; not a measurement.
{"material": "amorphous SiO₂/largely crystalline HfO₂ with an oxide layer of 50% Ba and 50% Po", "family": "dipole layers between amorphous silica and largely crystalline hafnia", "design": {"dopant": "Ba", "codopant": "Po", "share": 50}, "added_cations_1e14_per_cm2": {"Ba": 3.63, "Po": 3.63}, "method": "Learned potentials made this structure. NEP89 quenched the two films, and PET-MAD relaxed them, and then, with every mass set to 25 u, melted the middle of the stack at 5000 K, held it at 3200 K for 4.5 ps, cooled it to 1400 K in 9 ps and then to 100 K, and relaxed it. r²SCAN at 500 eV (PAW, Γ point, dipole correction) then relaxed it for up to 12 steps, towards 0.12 eV/Å. Atoms tagged 0 stayed where the potentials put them, and those tagged 2 moved as one body. The undoped stacks' and crystalline oxides' values were calculated beforehand in the DFT code, with the same PAW files. A threshold shift is the vacuum step of a blank, which is the same stack with a layer of HfO₂, less this stack's.", "check_against_measurements": "This method missed its check: for six elements, differences between mean shifts were 0.32 V off, where 0.25 was allowed and predicting no change gives 0.44. That supports a large change's direction, and not its size. The other quantities are unchecked. No measured shift was compared for Ba. No measured shift was compared for Po.", "limits": "There is no silicon channel, gate metal or fixed charge, and the layer was put at the interface by hand. The potentials have no explicit long-range electrostatics. PET-MAD's energies favour large dipoles more than r²SCAN's do, so it probably exaggerates differences between layers. The slab's free faces can set its gap. The melt's height is fixed by an assumed volume for each oxide, which the added thickness mostly repeats.", "note": "This is one small glass. Its step scatters from glass to glass by 0.6 to 1.2 V, depending on the layer, so only the mean of many is a prediction. A state's shares are as the DFT code divides it among the atoms, and another division would give other shares.", "zero_of_the_shifts": "The blank only adds HfO₂ to HfO₂, which should shift nothing, yet its vacuum step lies 0.26 ± 0.05 V from that of the stack with no layer, for an unknown cause. So the zero of these shifts is unsure by about that much, and those from the blank were mostly more negative than the measured ones.", "threshold_shift_of_all_cells_V": {"mean": -1.152, "standard_error": 0.073, "cells": 127, "mean_from_the_stack_with_no_layer": -0.888}, "r2SCAN": {"vacuum_step_hafnia_less_silica_eV": -0.454, "slab_gap_eV": 2.651, "highest_filled_state_shares": {"O": 0.95, "Si": 0.0, "Hf": 0.05, "Po": 0.0, "Ba": 0.0}, "lowest_empty_state_shares": {"O": 0.46, "Si": 0.03, "Hf": 0.02, "Po": 0.48, "Ba": 0.01}, "threshold_shift_V": -0.836, "largest_force_left_eV_per_angstrom": 0.095, "dopants": {"Ba": {"effective_coordination_number": 6.36, "oxygen_bond_angstrom": 2.745, "share_of_its_oxygens_on_Si": 0.36, "share_of_its_oxygens_on_Hf": 0.56}, "Po": {"effective_coordination_number": 3.89, "oxygen_bond_angstrom": 2.105, "share_of_its_oxygens_on_Si": 0.62, "share_of_its_oxygens_on_Hf": 0.19}}, "Si_O_Si_bridges": 42, "oxygens_on_one_Si": 12, "O_O_bonds": 0}, "structure_from_the_learned_potentials": {"cell_angstrom": [10.5, 10.5, 30.0], "elements": "O Si O Si O O O Si Si Si Si O O O O O O O Si O O O O O O O O Si Si O O O Si Si Si Si O O O O O Si O Si Si O O Si O O O Si Si Si O O Si O O O O O O O O O O Si Si O O Si O O O Hf Hf O O O O Hf Hf O O Hf O O O Hf Hf O Hf O O O O O O Hf Hf Hf O Hf Hf O O O O O O O O O Hf Hf Hf O O O O Hf Hf O O O Hf O O Hf O Hf Hf O Hf O O O O Hf O O O O Po O O Ba Ba O O O Ba Ba Po O O O O O O Po O Po", "tags": "00011100100010000111001100100010110000110000111000011111110011111011111012211122112222122111112111222211121111111112222122222211112121212212222211111111111111111111", "positions_angstrom": [[5.39, 8.342, 5.969], [2.246, 3.444, 6.053], [2.34, 6.485, 8.037], [3.662, 8.866, 10.95], [1.248, 10.143, 11.538], [9.85, 0.386, 13.083], [1.194, 2.421, 5.335], [0.856, 8.887, 6.551], [7.699, 4.478, 10.225], [4.861, 2.137, 6.667], [2.404, 6.354, 6.408], [0.125, 1.775, 7.66], [9.002, 5.311, 10.748], [1.341, 10.381, 6.114], [5.27, 7.155, 8.284], [6.27, 3.005, 6.679], [5.158, 4.375, 8.528], [3.253, 3.679, 10.242], [2.205, 0.785, 10.908], [4.392, 6.214, 12.635], [3.773, 2.955, 5.76], [7.704, 4.504, 8.563], [8.293, 5.215, 15.743], [5.426, 3.888, 13.165], [3.962, 6.274, 6.039], [1.108, 8.76, 8.149], [2.523, 7.926, 10.263], [6.443, 4.4, 7.532], [5.823, 9.786, 6.582], [7.312, 9.922, 5.994], [9.399, 9.484, 10.772], [1.628, 7.661, 5.813], [5.787, 5.364, 12.556], [6.864, 1.763, 11.092], [0.986, 2.712, 8.64], [5.941, 8.342, 9.14], [6.418, 5.698, 6.54], [5.719, 9.681, 8.211], [3.475, 10.403, 10.443], [0.014, 8.292, 12.978], [4.353, 1.982, 8.218], [0.433, 1.247, 6.157], [5.031, 0.62, 6.109], [8.786, 10.09, 6.546], [0.917, 8.068, 14.386], [5.143, 8.404, 10.525], [4.694, 7.661, 14.872], [1.553, 7.498, 9.05], [9.752, 8.802, 6.283], [9.444, 0.815, 5.694], [1.853, 4.984, 5.718], [4.863, 3.39, 14.64], [0.05, 5.221, 10.213], [3.777, 7.456, 13.571], [0.006, 7.13, 15.382], [2.609, 1.72, 12.182], [8.269, 9.812, 9.644], [5.503, 2.401, 10.479], [0.121, 3.906, 9.287], [8.699, 10.322, 8.162], [7.521, 8.356, 9.471], [6.462, 5.198, 11.081], [6.882, 6.042, 13.581], [0.268, 6.67, 9.548], [1.489, 1.668, 9.781], [2.088, 3.343, 7.652], [0.997, 5.098, 11.507], [10.311, 9.666, 12.084], [4.515, 3.12, 9.398], [7.936, 2.988, 10.814], [7.314, 0.459, 10.247], [5.295, 6.881, 6.683], [0.831, 9.278, 18.934], [7.754, 0.56, 24.661], [7.425, 9.31, 22.847], [4.641, 5.826, 20.446], [10.107, 9.236, 20.551], [8.575, 9.839, 19.399], [10.194, 0.564, 24.61], [4.897, 9.316, 22.651], [3.329, 9.323, 18.893], [2.19, 7.619, 19.325], [1.063, 4.06, 23.136], [2.503, 4.058, 24.663], [4.944, 7.564, 24.609], [8.899, 5.81, 24.236], [0.909, 1.592, 18.238], [7.753, 4.06, 24.665], [2.176, 2.31, 22.848], [2.116, 0.465, 19.41], [9.813, 6.017, 17.062], [7.237, 0.696, 17.037], [7.368, 4.065, 19.622], [6.042, 2.537, 19.066], [2.504, 0.559, 24.662], [3.505, 6.259, 18.701], [0.344, 4.272, 16.995], [8.179, 7.426, 17.405], [7.426, 2.311, 22.849], [3.648, 5.809, 24.237], [3.649, 9.308, 24.236], [6.313, 4.061, 23.137], [8.615, 4.444, 21.051], [9.998, 5.746, 20.477], [10.339, 3.174, 18.618], [2.176, 9.31, 22.848], [3.617, 4.094, 20.295], [6.074, 7.679, 20.957], [8.835, 7.476, 20.421], [3.555, 1.757, 18.756], [5.335, 4.561, 15.739], [5.97, 4.113, 21.079], [7.011, 9.813, 14.754], [0.848, 7.515, 20.988], [7.181, 0.795, 18.994], [1.062, 0.56, 23.137], [8.899, 2.31, 24.238], [10.194, 4.065, 24.606], [10.148, 2.317, 22.652], [0.525, 6.626, 18.545], [7.754, 7.56, 24.662], [1.063, 7.56, 23.134], [8.899, 9.31, 24.237], [2.503, 7.558, 24.66], [10.147, 9.319, 22.651], [10.147, 5.818, 22.651], [7.276, 7.737, 19.23], [6.013, 9.321, 18.835], [8.575, 2.332, 19.109], [4.714, 9.356, 20.544], [2.176, 5.808, 22.848], [4.57, 2.332, 20.483], [6.313, 7.56, 23.136], [6.105, 0.542, 20.873], [6.312, 0.559, 23.136], [3.513, 0.521, 20.946], [7.426, 5.809, 22.85], [10.194, 7.565, 24.607], [3.536, 7.593, 20.863], [3.648, 2.309, 24.238], [4.898, 2.315, 22.654], [4.943, 4.064, 24.609], [4.944, 0.561, 24.608], [4.897, 5.818, 22.653], [0.857, 1.297, 14.276], [6.797, 1.379, 12.636], [5.444, 1.944, 15.105], [9.661, 9.758, 16.879], [4.859, 9.964, 16.424], [2.216, 7.134, 13.985], [1.242, 9.49, 15.051], [6.318, 5.856, 19.089], [9.599, 5.301, 13.446], [3.042, 3.979, 17.591], [2.523, 3.797, 12.339], [8.957, 5.019, 18.656], [9.882, 1.544, 15.552], [3.648, 8.739, 12.569], [0.776, 0.378, 20.977], [3.26, 3.338, 14.614], [0.69, 3.203, 13.329], [6.548, 6.262, 15.673], [0.712, 4.155, 20.098], [7.436, 1.204, 14.673]]}, "structure_after_r2SCAN": {"cell_angstrom": [10.5, 10.5, 30.0], "elements": "O Si O Si O O O Si Si Si Si O O O O O O O Si O O O O O O O O Si Si O O O Si Si Si Si O O O O O Si O Si Si O O Si O O O Si Si Si O O Si O O O O O O O O O O Si Si O O Si O O O Hf Hf O O O O Hf Hf O O Hf O O O Hf Hf O Hf O O O O O O Hf Hf Hf O Hf Hf O O O O O O O O O Hf Hf Hf O O O O Hf Hf O O O Hf O O Hf O Hf Hf O Hf O O O O Hf O O O O Po O O Ba Ba O O O Ba Ba Po O O O O O O Po O Po", "tags": "00011100100010000111001100100010110000110000111000011111110011111011111012211122112222122111112111222211121111111112222122222211112121212212222211111111111111111111", "positions_angstrom": [[5.39, 8.342, 5.969], [2.246, 3.444, 6.053], [2.34, 6.485, 8.037], [3.667, 8.882, 10.917], [1.308, 10.148, 11.45], [9.894, 0.417, 12.945], [1.194, 2.421, 5.335], [0.856, 8.887, 6.551], [7.691, 4.483, 10.214], [4.861, 2.137, 6.667], [2.404, 6.354, 6.408], [0.125, 1.775, 7.66], [8.987, 5.326, 10.724], [1.341, 10.381, 6.114], [5.27, 7.155, 8.284], [6.27, 3.005, 6.679], [5.158, 4.375, 8.528], [3.249, 3.691, 10.218], [2.27, 0.804, 10.875], [4.32, 6.22, 12.513], [3.773, 2.955, 5.76], [7.704, 4.504, 8.563], [8.143, 5.166, 15.626], [5.318, 3.915, 13.086], [3.962, 6.274, 6.039], [1.108, 8.76, 8.149], [2.534, 7.926, 10.249], [6.443, 4.4, 7.532], [5.823, 9.786, 6.582], [7.312, 9.922, 5.994], [9.436, 9.522, 10.673], [1.628, 7.661, 5.813], [5.732, 5.387, 12.492], [6.853, 1.777, 11.05], [0.986, 2.712, 8.64], [5.941, 8.342, 9.14], [6.418, 5.698, 6.54], [5.719, 9.681, 8.211], [3.527, 10.414, 10.386], [0.026, 8.298, 12.785], [4.353, 1.982, 8.218], [0.433, 1.247, 6.157], [5.031, 0.62, 6.109], [8.786, 10.09, 6.546], [0.871, 8.055, 14.198], [5.148, 8.396, 10.525], [4.618, 7.638, 14.785], [1.553, 7.498, 9.05], [9.752, 8.802, 6.283], [9.444, 0.815, 5.694], [1.853, 4.984, 5.718], [4.741, 3.405, 14.557], [0.039, 5.234, 10.205], [3.726, 7.444, 13.476], [-0.113, 7.131, 15.116], [2.683, 1.728, 12.146], [8.251, 9.819, 9.624], [5.508, 2.432, 10.437], [0.121, 3.906, 9.287], [8.699, 10.322, 8.162], [7.518, 8.355, 9.469], [6.44, 5.196, 11.035], [6.786, 6.068, 13.529], [0.259, 6.674, 9.524], [1.526, 1.687, 9.769], [2.088, 3.343, 7.652], [0.973, 5.121, 11.503], [10.356, 9.696, 11.963], [4.505, 3.131, 9.379], [7.945, 2.994, 10.795], [7.299, 0.465, 10.216], [5.295, 6.881, 6.683], [0.708, 9.37, 18.578], [7.665, 0.71, 24.31], [7.337, 9.46, 22.497], [4.584, 6.011, 20.099], [10.022, 9.339, 20.22], [8.44, 9.919, 19.103], [10.106, 0.715, 24.259], [4.808, 9.466, 22.301], [3.221, 9.504, 18.532], [2.118, 7.78, 18.985], [0.975, 4.21, 22.786], [2.414, 4.209, 24.312], [4.856, 7.714, 24.259], [8.811, 5.96, 23.886], [0.731, 1.624, 17.803], [7.665, 4.21, 24.314], [2.088, 2.46, 22.498], [1.986, 0.62, 19.05], [9.729, 6.084, 16.803], [7.12, 0.85, 16.783], [7.274, 4.18, 19.302], [5.912, 2.657, 18.76], [2.415, 0.709, 24.312], [3.511, 6.505, 18.325], [0.188, 4.326, 16.577], [8.074, 7.514, 17.08], [7.337, 2.461, 22.498], [3.56, 5.959, 23.887], [3.56, 9.458, 23.886], [6.225, 4.211, 22.787], [8.51, 4.574, 20.734], [9.931, 5.813, 20.155], [10.201, 3.222, 18.221], [2.087, 9.46, 22.497], [3.495, 4.329, 19.974], [5.994, 7.808, 20.596], [8.799, 7.551, 20.011], [3.326, 2.033, 18.465], [5.25, 4.51, 15.678], [5.853, 4.287, 20.719], [7.065, 9.907, 14.599], [0.772, 7.642, 20.63], [7.057, 0.927, 18.748], [0.974, 0.71, 22.786], [8.811, 2.46, 23.887], [10.106, 4.215, 24.256], [10.06, 2.467, 22.302], [0.535, 6.663, 18.192], [7.666, 7.71, 24.311], [0.975, 7.71, 22.784], [8.81, 9.46, 23.886], [2.415, 7.708, 24.31], [10.059, 9.469, 22.3], [10.059, 5.969, 22.3], [7.196, 7.907, 18.926], [5.901, 9.477, 18.509], [8.458, 2.428, 18.832], [4.597, 9.528, 20.218], [2.087, 5.959, 22.497], [4.416, 2.542, 20.152], [6.225, 7.71, 22.786], [6.01, 0.672, 20.555], [6.224, 0.709, 22.785], [3.414, 0.681, 20.575], [7.338, 5.959, 22.5], [10.106, 7.715, 24.256], [3.446, 7.766, 20.524], [3.56, 2.459, 23.888], [4.81, 2.466, 22.303], [4.855, 4.214, 24.258], [4.856, 0.712, 24.258], [4.809, 5.969, 22.302], [0.778, 1.332, 14.193], [6.735, 1.422, 12.579], [5.236, 1.915, 14.934], [9.498, 9.777, 16.589], [4.743, 9.965, 16.15], [2.168, 7.096, 13.863], [1.2, 9.472, 14.882], [6.266, 5.992, 18.694], [9.483, 5.136, 13.41], [2.817, 4.27, 17.336], [2.499, 3.796, 12.28], [8.884, 5.086, 18.345], [9.711, 1.629, 15.321], [3.623, 8.772, 12.534], [0.668, 0.511, 20.598], [3.129, 3.45, 14.482], [0.634, 3.123, 13.133], [6.446, 6.228, 15.638], [0.601, 4.195, 19.679], [7.314, 1.325, 14.624]]}, "run_times": ["melt and quench of 2 cells with the learned potential PET-MAD, 64 runs (164 atoms): 2,503 to 6,316 s each on 4 vCPUs (AMD EPYC, Intel Xeon).", "r²SCAN relaxation, 127 runs (164 atoms): 469 to 2,619 s each on 16 vCPUs (AMD EPYC, Intel Xeon).", "HSE06 single point, 4 runs (164 atoms): 750 to 1,124 s each on 16 vCPUs (AMD EPYC, Intel Xeon)."]}